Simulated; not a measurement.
{"material": "amorphous Si₉₁B₉ oxynitride with 36% N", "family": "silicate glasses and oxynitrides", "design": {"base": "Si", "second": "B", "second_percent": 9, "third": null, "third_percent": 0, "fourth": null, "fourth_percent": 0, "nitrogen": 36}, "nominal_atomic_percent": {"B": 3.39, "N": 22.45, "O": 39.91, "Si": 34.25}, "method": "One cell of this glass, which learned potentials quenched from the melt and DFT then relaxed. One cell's values scatter about the glass's. Springs kept the hot anions from pairing. So fast a quench leaves more disorder than a real glass has, and the composition may really crystallise or unmix. VASP then calculated the cells in r²SCAN+rVV10 at one k-point, without spin. A cell counts as relaxed if no force is over 0.15 eV/Å. A learned potential proposes how the ions follow a strain or a field, and directions in which it slides are pinned. That can leave one cell's modulus a fifth too high. The moduli are Voigt's averages, an upper bound. Neighbours are counted within 1.32 times the cation's usual distance to its three nearest anions, and their means are over the cations. The mean bond length averages each kind of bond's median. The formation energy is from the elements' crystals and molecules, whose runs had their own cutoff and k-meshes, with no correction. The electrons' responses are plain r²SCAN's. The spectrum is of independent electrons on a finer mesh, with the empty bands raised by HSE06's shift. Tauc's line is fitted where α is 30,000 to 200,000 per cm, and no gap is given where it ends well below the cells' lowest transitions. The index is at 633 nm, from ε∞ in a finite field, with that spectrum's dispersion.", "check_against_measurements": {"summary": "Against measurements on dense films and bulk glasses of oxides and oxynitrides, this method's mean error, and its root-mean-square error in a change, were: density 1% low and 5% (45 cases); Young's modulus 18% low and 21% (29 cases); index 1% high and 3% (34 cases); dielectric constant κ 3% low and 37% (76 cases); Tauc gap 13% low and 23% (31 cases, and 1 with no value). Over amorphous materials of all sorts, they were 1% high and 2% for 50 bond lengths, and 1% high and 13% for 53 coordination numbers. No formation energy or thermal conductivity was compared.", "properties": {"density": {"bar": "met", "least_change_taken_as_resolved": "12%"}, "Young's modulus": {"bar": "missed, with an error in a change of 21% (23% among films), against a bar of 11% and 64% for predicting no change", "least_change_taken_as_resolved": "26%"}, "refractive index": {"bar": "missed, with an error in a change of 4.1% among films, against a bar of 3.5% and 19% for predicting no change", "least_change_taken_as_resolved": "7%"}, "dielectric constant κ": {"bar": "missed, with an error in a change of 37% (45% among films), against a bar of 15% and 90% for predicting no change", "least_change_taken_as_resolved": "57%"}, "Tauc gap": {"bar": "missed, with an error in a change of 23%, against a bar of 9% and 39% for predicting no change", "least_change_taken_as_resolved": "26%"}, "mean bond length": {"bar": "missed, with an error in a change of 2.7% among films, against a bar of 2% and 22% for predicting no change", "least_change_taken_as_resolved": "4%"}, "mean coordination number": {"bar": "missed, with an error in a change of 13% (15% among films), against a bar of 10% and 69% for predicting no change", "least_change_taken_as_resolved": "17%"}}}, "caution": "Some of these results are doubtful; see the notes after them.", "atoms_in_the_cell": {"B": 3, "N": 21, "O": 39, "Si": 33}, "density_g_per_cm3": 2.378, "youngs_modulus_gpa": 89.601, "mean_coordination": 3.806, "mean_bond_length_angstrom": 1.651, "formation_energy_ev_per_atom": -2.132, "bulk_modulus_gpa": 64.213, "shear_modulus_gpa": 35.347, "failures": [], "structure_from_the_learned_potential": {"cubic_cell_side_angstrom": 10.943, "positions_angstrom": {"B": [[5.65, 0.225, 9.403], [1.702, 7.412, 6.993], [5.821, 6.895, 3.973]], "N": [[6.164, 3.958, 8.564], [2.293, 1.285, 9.451], [6.598, 1.295, 9.121], [7.181, 3.253, 0.165], [7.293, 8.061, 10.912], [8.558, 10.569, 0.572], [2.501, 7.295, 5.886], [3.423, 9.93, 4.907], [3.307, 4.987, 4.252], [2.976, 1.358, 6.841], [8.234, 8.479, 6.138], [5.903, 5.542, 3.371], [5.625, 7.079, 9.099], [7.11, 7.488, 3.734], [4.655, 7.319, 4.654], [2.185, 3.703, 10.829], [2.242, 2.736, 5.02], [8.921, 7.716, 8.41], [1.054, 7.68, 8.078], [4.461, 5.719, 6.913], [8.106, 5.594, 9.898]], "O": [[0.197, 0.966, 0.431], [6.336, 9.953, 4.536], [4.768, 1.273, 4.659], [8.125, 5.531, 1.623], [3.359, 5.894, 1.823], [7.941, 10.241, 8.323], [9.012, 9.374, 3.709], [0.232, 2.351, 7.087], [4.106, 3.629, 2.084], [2.038, 0.091, 3.027], [8.597, 1.505, 7.047], [5.887, 5.737, 0.493], [4.851, 3.274, 6.213], [8.995, 3.795, 8.13], [9.968, 7.452, 10.884], [4.604, 2.42, 10.298], [0.003, 9.35, 1.675], [1.548, 7.308, 0.625], [2.92, 8.627, 2.32], [9.385, 1.239, 9.448], [8.766, 5.331, 4.013], [5.895, 10.292, 10.46], [9.872, 6.198, 6.182], [7.518, 5.758, 7.145], [4.559, 10.917, 8.645], [10.507, 7.269, 2.629], [0.691, 9.122, 4.276], [2.672, 10.658, 0.585], [4.614, 8.517, 6.99], [3.434, 3.673, 8.398], [10.423, 9.836, 7.545], [2.19, 10.039, 7.81], [4.608, 10.598, 2.555], [0.531, 4.901, 4.668], [4.359, 7.833, 0.397], [9.466, 3.536, 5.58], [1.538, 3.897, 2.544], [0.916, 0.396, 5.43], [0.702, 9.962, 9.862]], "Si": [[8.609, 6.928, 6.902], [7.606, 5.922, 3.085], [3.098, 2.835, 9.781], [3.685, 6.087, 5.424], [4.886, 10.68, 4.167], [8.927, 9.199, 7.575], [10.462, 8.84, 3.184], [0.059, 7.781, 1.107], [3.82, 2.19, 5.626], [3.785, 8.462, 5.577], [1.747, 10.35, 4.466], [3.086, 10.234, 2.071], [7.316, 9.718, 10.935], [4.769, 4.142, 7.596], [1.431, 1.749, 6.169], [2.645, 3.985, 1.372], [3.069, 0.405, 8.2], [9.913, 5.004, 5.074], [1.49, 0.297, 10.582], [9.675, 0.574, 10.868], [7.666, 8.89, 4.54], [4.903, 7.12, 7.74], [8.088, 0.92, 8.471], [9.593, 2.796, 6.996], [7.319, 4.874, 0.344], [6.156, 2.79, 9.912], [7.684, 4.752, 8.459], [3.051, 7.416, 1.249], [0.83, 9.321, 8.344], [5.733, 7.177, 10.706], [4.388, 5.008, 2.891], [1.832, 4.105, 4.129], [8.61, 7.202, 10.018]]}}, "structure_relaxed_by_dft": {"cubic_cell_side_angstrom": 10.945, "positions_angstrom": {"B": [[5.649, 0.229, 9.417], [1.708, 7.414, 7.013], [5.816, 6.902, 3.97]], "N": [[6.165, 3.958, 8.561], [2.289, 1.3, 9.451], [6.602, 1.294, 9.128], [7.168, 3.263, 0.165], [7.287, 8.06, 10.893], [8.569, 10.568, 0.571], [2.506, 7.299, 5.898], [3.425, 9.936, 4.914], [3.31, 4.982, 4.251], [2.984, 1.354, 6.832], [8.236, 8.478, 6.133], [5.909, 5.539, 3.386], [5.532, 7.038, 9.137], [7.11, 7.495, 3.721], [4.644, 7.325, 4.637], [2.216, 3.765, 10.808], [2.243, 2.738, 5.018], [8.916, 7.717, 8.408], [1.071, 7.692, 8.101], [4.471, 5.713, 6.906], [8.088, 5.598, 9.895]], "O": [[0.206, 0.982, 0.434], [6.342, 9.949, 4.531], [4.775, 1.272, 4.644], [8.132, 5.528, 1.627], [3.348, 5.877, 1.823], [7.936, 10.238, 8.323], [9.021, 9.377, 3.704], [0.231, 2.35, 7.09], [4.116, 3.625, 2.075], [2.037, 0.095, 3.034], [8.599, 1.499, 7.045], [5.889, 5.745, 0.524], [4.866, 3.264, 6.198], [8.989, 3.794, 8.129], [9.962, 7.46, 10.885], [4.602, 2.416, 10.29], [0.02, 9.348, 1.676], [1.542, 7.29, 0.63], [2.897, 8.62, 2.336], [9.39, 1.229, 9.446], [8.767, 5.34, 4.022], [5.895, 10.313, 10.489], [9.879, 6.194, 6.186], [7.509, 5.772, 7.141], [4.56, 10.918, 8.652], [10.504, 7.263, 2.634], [0.696, 9.12, 4.283], [2.672, 10.651, 0.583], [4.659, 8.517, 6.982], [3.444, 3.661, 8.379], [10.421, 9.841, 7.552], [2.186, 10.054, 7.802], [4.605, 10.582, 2.551], [0.532, 4.896, 4.662], [4.366, 7.841, 0.444], [9.47, 3.535, 5.582], [1.554, 3.904, 2.527], [0.908, 0.399, 5.434], [0.704, 9.973, 9.863]], "Si": [[8.615, 6.934, 6.899], [7.608, 5.926, 3.088], [3.098, 2.848, 9.776], [3.685, 6.09, 5.422], [4.889, 10.677, 4.163], [8.924, 9.202, 7.573], [10.473, 8.841, 3.187], [0.053, 7.775, 1.107], [3.824, 2.186, 5.616], [3.794, 8.468, 5.584], [1.749, 10.354, 4.476], [3.076, 10.23, 2.073], [7.314, 9.724, 0.01], [4.779, 4.138, 7.582], [1.437, 1.75, 6.173], [2.666, 4.03, 1.358], [3.075, 0.41, 8.204], [9.918, 5.003, 5.075], [1.495, 0.306, 10.58], [9.684, 0.579, 10.874], [7.674, 8.892, 4.533], [4.909, 7.115, 7.737], [8.086, 0.915, 8.472], [9.593, 2.792, 7.0], [7.319, 4.88, 0.346], [6.152, 2.788, 9.911], [7.68, 4.754, 8.453], [3.041, 7.415, 1.26], [0.832, 9.328, 8.344], [5.726, 7.183, 10.725], [4.401, 4.991, 2.903], [1.832, 4.101, 4.116], [8.607, 7.201, 10.016]]}}, "notes_on_the_results": {"known_limit": "Over the 6 cells of amorphous Si₉₁B₉ oxynitride with 36% N, 4 of the 20 B atoms have only two neighbours. The learned potential's fast quench often leaves such atoms, so boron's coordination here, and the properties that depend on it, needn't be a real glass's."}, "run_times": ["melt and quench on the learned potential PET-MAD-S 1.6 (with VASP's single points, to correct its pressure), 5 runs (96 to 101 atoms): 5,287 to 7,762 s each on 4 vCPUs (AMD EPYC).", "r²SCAN+rVV10 relaxation in VASP, 6 runs (96 to 104 atoms): 228 to 397 s each on 16 vCPUs (AMD EPYC).", "r²SCAN response to a field in VASP, 4 runs (98 to 104 atoms): 939 to 1,449 s each on 16 vCPUs (AMD EPYC, Intel Xeon).", "r²SCAN+rVV10 force constants in VASP, 4 runs (98 to 104 atoms): 418 to 695 s each on 16 vCPUs (AMD EPYC, Intel Xeon).", "r²SCAN+rVV10 elastic constants in VASP, 6 runs (96 to 104 atoms): 793 to 1,205 s each on 16 vCPUs (AMD EPYC).", "HSE06 levels in VASP, 4 runs (98 to 104 atoms): 84 to 187 s each on 16 vCPUs (AMD EPYC).", "r²SCAN optical spectrum in VASP, 4 runs (98 to 104 atoms): 364 to 649 s each on 16 vCPUs (AMD EPYC).", "melt and quench on the learned potential PET-MAD-S 1.6 (104 atoms): 8,266 s on 4 vCPUs (AMD EPYC)."]}